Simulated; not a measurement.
{"material": "Re(0001) on BN(110) (zinc blende structure)", "family": "metal films on covalent crystals", "design": {"metal": "Re(0001)", "substrate": "cBN(110)"}, "interface": "Re(0001) on BN(110) (zinc blende structure)", "metal_structure": "hcp", "model": "A clean film on a clean face, at 0 K. It is strained to a common cell with at least six of its atoms to a layer, and never to a smaller one or a multiple of that, even where the two lattices match, so it usually meets the face at many different sites. The work of adhesion is the work to part them, or twice the metal's surface energy if that is less. The contact angle follows from it by the Young–Dupré equation.", "method": "r²SCAN+rVV10 with PAW at 450 eV, in the DFT code. The learned potential PET-MAD searched for the face's reconstruction and the film's placing, and DFT relaxed the lowest that it found, with the ceramic's lower half held and the film's outer layers rigid. There is no dipole correction. Each material's crystal and surface energy, and an insulator's band edges, were calculated once beforehand, and aren't among this design's timed runs.", "check_against_measurements": {"summary": "This method failed its check. The work of adhesion was compared with published wetting, mostly read at second hand. Nearly all is of liquid drops, whose works were divided by 0.78, the median ratio of the liquids' measured tensions to the calculated surface energies. On 27 pairs, changes were 0.65 J/m² off, where 0.45 was allowed and predicting none gives 0.61, and the values were 0.7 J/m² too high on average, perhaps because the measured faces were oxidised. Changes of metal on one crystal were 0.44 off, against 0.70, and changes of crystal 0.92, against 0.36. The angle was not scored, and the height and the barrier are unchecked. Only six of the listed crystals were compared, and no film of Sb, Bi or a compound.", "properties": {}}, "known_limit": "The work to part is the strained film's, while the metal's surface energy is the unstrained one. The contact angle, the cap on the work of adhesion and any interface energy therefore mix the two, and may be biased where the strain changes the film's area by over 5%, as it does in this cell. The size of that bias wasn't calculated.", "work_of_adhesion_J_per_m2": 2.89, "work_to_part_J_per_m2": 2.89, "work_to_part_before_sides_relax_J_per_m2": 4.13, "work_to_part_by_PET_MAD_J_per_m2": 2.59, "given_back_as_sides_relax_J_per_m2": {"film": 0.12, "ceramic": 1.12}, "contact_angle_degrees": 96, "metal_surface_energy_J_per_m2": 3.21, "ceramic_surface_energy_mean_of_both_faces_J_per_m2": 3.31, "first_layer_above_highest_ceramic_atom_angstrom": 1.92, "first_layer_to_nearest_ceramic_atom": {"Re–B": {"least_angstrom": 2.38, "mean_angstrom": 2.56, "film_atoms": 8, "film_atoms_near_the_least": 7, "near_means_within_angstrom": 0.35}, "Re–N": {"least_angstrom": 2.08, "mean_angstrom": 2.21, "film_atoms": 8, "film_atoms_near_the_least": 7, "near_means_within_angstrom": 0.35}}, "in_the_top_angstrom_of_a_cell_of_the_bare_face": "1 N and 1 B", "area_angstrom2": 55.2, "film_principal_strains": [0.0699, -0.0173], "angle_as_laid_between_film_shortest_in_plane_bond_and_face_shortest_repeat_degrees": 27.9, "k_mesh": [5, 3, 1], "electron_barrier_with_HSE06_edges_eV": 3.1, "ceramic_HSE06_gap_on_its_mesh_eV": 5.8, "barrier_range_over_the_middle_atoms_eV": 0.27, "barrier_definition": "The bulk's HSE06 conduction edge, lined up on the electrostatic potential at the slab's middle atoms, less the slab's r²SCAN+rVV10 Fermi level. The range is the span of those atoms' line-ups. That span is between single sites of a thin, relaxed slab, and isn't the mean's error. In 173 test designs the innermost atoms alone moved the mean by at most about 0.25 eV.", "bulk_HSE06_and_r2SCAN_edges_seconds_on_16_CPUs": 7, "structure_relaxed_by_PET_MAD": {"cell_angstrom": [[5.101, 0.0, 0.0], [0.0, 10.82, 0.0], [0.0, 0.0, 27.158]], "elements": ["B", "B", "B", "B", "B", "B", "N", "N", "N", "N", "N", "N", "B", "B", "B", "B", "B", "B", "N", "N", "N", "N", "N", "N", "B", "B", "B", "B", "B", "B", "N", "N", "N", "N", "N", "N", "B", "B", "B", "B", "B", "B", "N", "N", "N", "N", "N", "N", "B", "B", "B", "B", "B", "B", "N", "N", "N", "N", "N", "N", "B", "B", "B", "B", "B", "B", "N", "N", "N", "N", "N", "N", "B", "B", "B", "B", "B", "B", "N", "N", "N", "N", "N", "N", "Re", "Re", "Re", "Re", "Re", "Re", "Re", "Re", "Re", "Re", "Re", "Re", "Re", "Re", "Re", "Re", "Re", "Re", "Re", "Re", "Re", "Re", "Re", "Re", "Re", "Re", "Re", "Re", "Re", "Re", "Re", "Re"], "positions_angstrom": [[1.276, 1.615, 5.712], [1.276, 5.222, 5.712], [1.276, 8.829, 5.712], [3.826, 1.615, 5.712], [3.826, 5.222, 5.712], [3.826, 8.829, 5.712], [0.0, 0.953, 5.5], [0.0, 4.559, 5.5], [0.0, 8.166, 5.5], [2.551, 0.953, 5.5], [2.551, 4.559, 5.5], [2.551, 8.166, 5.5], [0.0, 10.807, 6.72], [0.0, 3.594, 6.72], [0.0, 7.201, 6.72], [2.55, 10.807, 6.72], [2.55, 3.594, 6.72], [2.55, 7.201, 6.72], [1.275, 2.718, 6.745], [1.275, 6.325, 6.745], [1.275, 9.931, 6.745], [3.826, 2.718, 6.745], [3.826, 6.325, 6.745], [3.826, 9.931, 6.745], [1.275, 1.793, 8.065], [1.275, 5.4, 8.065], [1.275, 9.006, 8.065], [3.826, 1.793, 8.065], [3.826, 5.4, 8.065], [3.826, 9.006, 8.065], [0.0, 0.895, 8.053], [0.0, 4.502, 8.053], [0.0, 8.108, 8.053], [2.55, 0.895, 8.053], [2.55, 4.502, 8.053], [2.55, 8.108, 8.053], [0.0, 0.0, 9.327], [0.0, 3.607, 9.327], [0.0, 7.213, 9.327], [2.55, 0.0, 9.327], [2.55, 3.607, 9.327], [2.55, 7.213, 9.327], [1.275, 2.705, 9.327], [1.275, 6.312, 9.327], [1.275, 9.918, 9.327], [3.825, 2.705, 9.327], [3.825, 6.312, 9.327], [3.825, 9.918, 9.327], [1.277, 1.801, 10.59], [1.274, 5.408, 10.603], [1.275, 9.011, 10.596], [3.824, 1.801, 10.591], [3.828, 5.408, 10.6], [3.826, 9.011, 10.598], [-0.0, 0.905, 10.597], [-0.0, 4.509, 10.601], [0.0, 8.107, 10.618], [2.55, 0.898, 10.595], [2.551, 4.515, 10.612], [2.55, 8.111, 10.605], [-0.0, 10.821, 11.88], [-0.0, 3.59, 11.877], [0.003, 7.193, 11.888], [2.55, 10.804, 11.864], [2.553, 3.593, 11.87], [2.551, 7.2, 11.898], [1.283, 2.722, 11.874], [1.278, 6.317, 11.913], [1.267, 9.934, 11.881], [3.817, 2.72, 11.874], [3.826, 6.319, 11.909], [3.833, 9.934, 11.884], [1.293, 1.751, 13.081], [1.259, 5.338, 13.139], [1.283, 8.973, 13.086], [3.798, 1.748, 13.095], [3.846, 5.342, 13.12], [3.821, 8.976, 13.096], [-0.002, 0.97, 13.057], [-0.001, 4.506, 13.098], [0.004, 8.139, 13.175], [2.544, 0.887, 13.09], [2.556, 4.485, 13.164], [2.552, 8.173, 13.075], [5.118, 4.179, 15.214], [7.679, 2.909, 14.947], [5.097, 6.895, 15.055], [7.68, 5.533, 15.047], [5.136, 9.514, 14.989], [7.675, 8.229, 15.169], [5.129, 12.279, 15.068], [7.644, 10.985, 15.146], [6.004, 5.549, 17.236], [8.513, 4.189, 17.2], [5.962, 8.247, 17.187], [8.563, 6.893, 17.226], [5.983, 10.955, 17.185], [8.559, 9.602, 17.236], [6.033, 2.828, 17.228], [8.546, 12.312, 17.182], [5.135, 4.193, 19.433], [7.685, 2.84, 19.433], [5.135, 6.898, 19.433], [7.685, 5.545, 19.433], [5.135, 9.603, 19.433], [7.685, 8.25, 19.433], [5.135, 12.308, 19.433], [7.685, 10.955, 19.433], [5.985, 5.545, 21.658], [8.535, 4.193, 21.658], [5.985, 8.25, 21.658], [8.535, 6.898, 21.658], [5.985, 10.955, 21.658], [8.535, 9.603, 21.658], [5.985, 2.84, 21.658], [8.535, 12.308, 21.658]]}, "structure_relaxed_by_DFT": {"cell_angstrom": [[5.101, 0.0, 0.0], [0.0, 10.82, 0.0], [0.0, 0.0, 27.158]], "elements": ["B", "B", "B", "B", "B", "B", "N", "N", "N", "N", "N", "N", "B", "B", "B", "B", "B", "B", "N", "N", "N", "N", "N", "N", "B", "B", "B", "B", "B", "B", "N", "N", "N", "N", "N", "N", "B", "B", "B", "B", "B", "B", "N", "N", "N", "N", "N", "N", "B", "B", "B", "B", "B", "B", "N", "N", "N", "N", "N", "N", "B", "B", "B", "B", "B", "B", "N", "N", "N", "N", "N", "N", "B", "B", "B", "B", "B", "B", "N", "N", "N", "N", "N", "N", "Re", "Re", "Re", "Re", "Re", "Re", "Re", "Re", "Re", "Re", "Re", "Re", "Re", "Re", "Re", "Re", "Re", "Re", "Re", "Re", "Re", "Re", "Re", "Re", "Re", "Re", "Re", "Re", "Re", "Re", "Re", "Re"], "positions_angstrom": [[1.276, 1.615, 5.712], [1.276, 5.222, 5.712], [1.276, 8.829, 5.712], [3.826, 1.615, 5.712], [3.826, 5.222, 5.712], [3.826, 8.829, 5.712], [0.0, 0.953, 5.5], [0.0, 4.559, 5.5], [0.0, 8.166, 5.5], [2.551, 0.953, 5.5], [2.551, 4.559, 5.5], [2.551, 8.166, 5.5], [0.0, 10.807, 6.72], [0.0, 3.594, 6.72], [0.0, 7.201, 6.72], [2.55, 10.807, 6.72], [2.55, 3.594, 6.72], [2.55, 7.201, 6.72], [1.275, 2.718, 6.745], [1.275, 6.325, 6.745], [1.275, 9.931, 6.745], [3.826, 2.718, 6.745], [3.826, 6.325, 6.745], [3.826, 9.931, 6.745], [1.275, 1.793, 8.065], [1.275, 5.4, 8.065], [1.275, 9.006, 8.065], [3.826, 1.793, 8.065], [3.826, 5.4, 8.065], [3.826, 9.006, 8.065], [0.0, 0.895, 8.053], [0.0, 4.502, 8.053], [0.0, 8.108, 8.053], [2.55, 0.895, 8.053], [2.55, 4.502, 8.053], [2.55, 8.108, 8.053], [0.0, 0.0, 9.327], [0.0, 3.607, 9.327], [0.0, 7.213, 9.327], [2.55, 0.0, 9.327], [2.55, 3.607, 9.327], [2.55, 7.213, 9.327], [1.275, 2.705, 9.327], [1.275, 6.312, 9.327], [1.275, 9.918, 9.327], [3.825, 2.705, 9.327], [3.825, 6.312, 9.327], [3.825, 9.918, 9.327], [1.277, 1.799, 10.602], [1.272, 5.406, 10.609], [1.276, 9.009, 10.599], [3.822, 1.8, 10.604], [3.83, 5.406, 10.606], [3.824, 9.009, 10.602], [-0.001, 0.902, 10.602], [0.0, 4.506, 10.602], [0.001, 8.111, 10.611], [2.55, 0.896, 10.592], [2.551, 4.517, 10.616], [2.55, 8.108, 10.603], [-0.002, 10.815, 11.895], [-0.001, 3.585, 11.893], [0.004, 7.204, 11.882], [2.548, 10.8, 11.868], [2.553, 3.603, 11.89], [2.553, 7.195, 11.902], [1.285, 2.722, 11.885], [1.274, 6.322, 11.906], [1.268, 9.925, 11.879], [3.813, 2.721, 11.885], [3.833, 6.324, 11.902], [3.831, 9.925, 11.885], [1.295, 1.735, 13.078], [1.235, 5.348, 13.134], [1.307, 8.958, 13.062], [3.786, 1.738, 13.101], [3.873, 5.349, 13.109], [3.802, 8.96, 13.079], [-0.008, 0.972, 13.069], [0.003, 4.501, 13.095], [0.009, 8.162, 13.188], [2.54, 0.873, 13.076], [2.56, 4.532, 13.182], [2.554, 8.162, 13.078], [5.181, 4.142, 15.22], [7.739, 2.904, 15.003], [5.158, 6.878, 15.035], [7.706, 5.495, 15.121], [5.167, 9.503, 15.08], [7.732, 8.178, 15.192], [5.134, 12.227, 15.1], [7.667, 10.982, 15.136], [6.044, 5.515, 17.242], [8.596, 4.13, 17.204], [6.032, 8.203, 17.172], [8.629, 6.841, 17.219], [6.04, 10.906, 17.194], [8.573, 9.566, 17.233], [6.066, 2.777, 17.219], [8.578, 12.266, 17.172], [5.139, 4.146, 19.446], [7.689, 2.794, 19.446], [5.139, 6.851, 19.446], [7.689, 5.499, 19.446], [5.139, 9.556, 19.446], [7.689, 8.204, 19.446], [5.139, 12.261, 19.446], [7.689, 10.909, 19.446], [5.989, 5.499, 21.671], [8.539, 4.146, 21.671], [5.989, 8.204, 21.671], [8.539, 6.851, 21.671], [5.989, 10.908, 21.671], [8.539, 9.556, 21.671], [5.989, 2.794, 21.671], [8.539, 12.261, 21.671]]}, "run_times": ["search of a film's placings with PET-MAD (116 atoms): 68 s on 16 vCPUs (AMD EPYC).", "r²SCAN+rVV10 relaxation of a slab, 5 runs (32 to 116 atoms): 29 to 423 s each on 16 vCPUs (AMD EPYC, Intel Xeon).", "r²SCAN+rVV10 levels of a slab (116 atoms): 180 s on 16 vCPUs (Intel Xeon)."]}